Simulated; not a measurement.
{"series": "A free film of a compound in the phase polar orthorhombic (Pca2₁) with (001) faces, 6 layers of cations thick, at its crystal's own lattice, with 2 × (NH3 taken up) on each face of the cell", "what_changes": "the compound", "about": "These values are gathered from the members' own records, and the series may have further members that aren't given here. A pair of members is compared in the methods that have both. The methods disagree on it if two put it in opposite orders, each by more than any stated margin, and it's otherwise too close to tell if one is within that margin. Signs are counted likewise. A percentage is null where the mean size is within the margin. Agreement between methods doesn't show that they're right.", "quantities": [{"quantity": "the film's energy over the compound's usual crystal, against free NH3 at 0 K, in meV per cation", "methods_and_checks": ["Single points, in VASP unless another code is named, on r²SCAN+rVV10 structures that the learned potential PET-MAD searched, at 0 K with static nuclei. One-shot HSE06 is HSE06's energy and levels on r²SCAN+rVV10's orbitals, without self-consistency. r²SCAN+rVV10's adsorption energies of water, with no vibrations, against 10 heats measured on oxides' powders: 39% off on average (our mark is 25%), and 10 are too large in size; the changes between them are 59% off (mark 50%), and 26 of 33 go the right way. This missed our marks. r²SCAN+rVV10's adsorption energies of water and ammonia, with no vibrations, against 6 from thermal desorption off single faces of TiO2 and MgO: 24% off on average (our mark is 25%), and 5 are too large in size; the changes between them are 40% off (mark 50%), and 6 of 6 go the right way. This met our marks. r²SCAN+rVV10's surface energies with water, against 7 measured on powders: 62% off on average (our mark is 25%), and 0 are too large in size; the changes between them are 92% off (mark 50%), and 13 of 17 go the right way. This missed our marks. A search with twice the effort, from another seed, found a lower form, by over 0.02 J/m², in 3 of 34 films with an ending or moved ions that keep their phase. The largest gain was 0.09 J/m², or 8% of their mean surface energy. The records give the forms so found, but a film with no such start may have missed as much."], "members": [{"member": "HfO2", "note": "It has left its phase, as it was cut, and its middle fits the monoclinic (P2₁/c) crystal. The first empty level of the film lies so near the vacuum's that it may be a state of the vacuum.", "r²SCAN+rVV10": 198.9, "r²SCAN": 205.9, "PBEsol": 153.7, "LDA": 47.0, "one-shot HSE06": 231.1, "HSE06": 228.7}, {"member": "ZrO2", "note": "It has left its phase, as it was cut, and its middle fits the monoclinic (P2₁/c) crystal. The first empty level of the film lies so near the vacuum's that it may be a state of the vacuum.", "r²SCAN+rVV10": 178.0, "r²SCAN": 184.4, "PBEsol": 130.8, "LDA": 31.8, "one-shot HSE06": 206.1, "HSE06": 204.3}, {"member": "Hf0.5Zr0.5O2", "note": "It has left its phase, as it was cut, and its middle fits the monoclinic (P2₁/c) crystal. The first empty level of the film lies so near the vacuum's that it may be a state of the vacuum.", "r²SCAN+rVV10": 187.8, "r²SCAN": 194.5, "PBEsol": 141.8, "LDA": 39.0, "one-shot HSE06": 217.9, "HSE06": 215.9}], "agreement": {"margin": 3.0, "all methods": {"on_each_member's_sign": {"agree": 3, "disagree": 0}, "on_each_pair's_order": {"agree": 3, "disagree": 0}}, "r²SCAN against r²SCAN+rVV10": {"on_each_member's_sign": {"agree": 3, "disagree": 0}, "on_each_pair's_order": {"agree": 3, "disagree": 0}, "mean_difference": 6.7, "mean_absolute_difference_as_percent_of_the_mean_size": 3.6, "mean_absolute_difference_in_changes_between_members_as_percent_of_their_mean_size": 2.9}, "PBEsol against r²SCAN+rVV10": {"on_each_member's_sign": {"agree": 3, "disagree": 0}, "on_each_pair's_order": {"agree": 3, "disagree": 0}, "mean_difference": -46.1, "mean_absolute_difference_as_percent_of_the_mean_size": 24.5, "mean_absolute_difference_in_changes_between_members_as_percent_of_their_mean_size": 9.6}, "LDA against r²SCAN+rVV10": {"on_each_member's_sign": {"agree": 3, "disagree": 0}, "on_each_pair's_order": {"agree": 3, "disagree": 0}, "mean_difference": -149.0, "mean_absolute_difference_as_percent_of_the_mean_size": 79.1, "mean_absolute_difference_in_changes_between_members_as_percent_of_their_mean_size": 27.3}, "one-shot HSE06 against r²SCAN+rVV10": {"on_each_member's_sign": {"agree": 3, "disagree": 0}, "on_each_pair's_order": {"agree": 3, "disagree": 0}, "mean_difference": 30.1, "mean_absolute_difference_as_percent_of_the_mean_size": 16.0, "mean_absolute_difference_in_changes_between_members_as_percent_of_their_mean_size": 19.6}, "HSE06 against r²SCAN+rVV10": {"on_each_member's_sign": {"agree": 3, "disagree": 0}, "on_each_pair's_order": {"agree": 3, "disagree": 0}, "mean_difference": 28.1, "mean_absolute_difference_as_percent_of_the_mean_size": 14.9, "mean_absolute_difference_in_changes_between_members_as_percent_of_their_mean_size": 16.7}}}, {"quantity": "the film's gap, in eV", "methods_and_checks": ["Single points, in VASP unless another code is named, on r²SCAN+rVV10 structures that the learned potential PET-MAD searched, at 0 K with static nuclei. One-shot HSE06 is HSE06's energy and levels on r²SCAN+rVV10's orbitals, without self-consistency. The crystals' ionisation energies in HSE06, one-shot or self-consistent, against 9 from photoemission on oxides and GaN: 7% off on average (our mark is 10%), and 3 are too large in size; the changes between them are 71% off (mark 50%), and 24 of 27 go the right way. This missed our marks. A search with twice the effort, from another seed, found a lower form, by over 0.02 J/m², in 3 of 34 films with an ending or moved ions that keep their phase. The largest gain was 0.09 J/m², or 8% of their mean surface energy. The records give the forms so found, but a film with no such start may have missed as much. With hydrogen on the faces, the levels depend on which of several nearly tied arrangements is lowest. In 33 of our first 94 watered films with several forms, those within 0.1 eV of each other differed by over 0.5 eV in the vacuum's step, and by up to 1.9 eV, or 30% of an ionisation energy. One-shot gaps are wider than self-consistent ones by 10% in TiO2, 32% in CeO2, and within 5% of them in our other compounds that had both."], "members": [{"member": "HfO2", "note": "It has left its phase, as it was cut, and its middle fits the monoclinic (P2₁/c) crystal. The first empty level of the film lies so near the vacuum's that it may be a state of the vacuum.", "r²SCAN+rVV10": 3.86, "one-shot HSE06": 4.51, "HSE06": 4.41}, {"member": "ZrO2", "note": "It has left its phase, as it was cut, and its middle fits the monoclinic (P2₁/c) crystal. The first empty level of the film lies so near the vacuum's that it may be a state of the vacuum.", "r²SCAN+rVV10": 3.91, "one-shot HSE06": 4.56, "HSE06": 4.45}, {"member": "Hf0.5Zr0.5O2", "note": "It has left its phase, as it was cut, and its middle fits the monoclinic (P2₁/c) crystal. The first empty level of the film lies so near the vacuum's that it may be a state of the vacuum.", "r²SCAN+rVV10": 3.89, "one-shot HSE06": 4.53, "HSE06": 4.43}], "agreement": {"margin": 0.05, "all methods": {"on_each_member's_sign": {"agree": 3, "disagree": 0}, "on_each_pair's_order": {"agree": 0, "disagree": 0, "too_close_to_tell": 3}}, "one-shot HSE06 against r²SCAN+rVV10": {"on_each_member's_sign": {"agree": 3, "disagree": 0}, "on_each_pair's_order": {"agree": 0, "disagree": 0, "too_close_to_tell": 3}, "mean_difference": 0.647, "mean_absolute_difference_as_percent_of_the_mean_size": 16.6, "mean_absolute_difference_in_changes_between_members_as_percent_of_their_mean_size": null}, "HSE06 against r²SCAN+rVV10": {"on_each_member's_sign": {"agree": 3, "disagree": 0}, "on_each_pair's_order": {"agree": 0, "disagree": 0, "too_close_to_tell": 3}, "mean_difference": 0.543, "mean_absolute_difference_as_percent_of_the_mean_size": 14.0, "mean_absolute_difference_in_changes_between_members_as_percent_of_their_mean_size": null}}}, {"quantity": "the vacuum's level beside the polarisation's negative face, over that beside its positive one, in eV", "methods_and_checks": ["Single points, in VASP unless another code is named, on r²SCAN+rVV10 structures that the learned potential PET-MAD searched, at 0 K with static nuclei. One-shot HSE06 is HSE06's energy and levels on r²SCAN+rVV10's orbitals, without self-consistency. It hasn't been checked against measurements. A search with twice the effort, from another seed, found a lower form, by over 0.02 J/m², in 3 of 34 films with an ending or moved ions that keep their phase. The largest gain was 0.09 J/m², or 8% of their mean surface energy. The records give the forms so found, but a film with no such start may have missed as much. With hydrogen on the faces, the levels depend on which of several nearly tied arrangements is lowest. In 33 of our first 94 watered films with several forms, those within 0.1 eV of each other differed by over 0.5 eV in the vacuum's step, and by up to 1.9 eV, or 30% of an ionisation energy."], "members": [{"member": "HfO2", "note": "It has left its phase, as it was cut, and its middle fits the monoclinic (P2₁/c) crystal. The first empty level of the film lies so near the vacuum's that it may be a state of the vacuum.", "r²SCAN+rVV10": -0.01, "r²SCAN": -0.01, "PBEsol": -0.01, "LDA": -0.01}, {"member": "ZrO2", "note": "It has left its phase, as it was cut, and its middle fits the monoclinic (P2₁/c) crystal. The first empty level of the film lies so near the vacuum's that it may be a state of the vacuum.", "r²SCAN+rVV10": 0.0, "r²SCAN": 0.0, "PBEsol": 0.0, "LDA": 0.0}, {"member": "Hf0.5Zr0.5O2", "note": "It has left its phase, as it was cut, and its middle fits the monoclinic (P2₁/c) crystal. The first empty level of the film lies so near the vacuum's that it may be a state of the vacuum.", "r²SCAN+rVV10": 0.01, "r²SCAN": 0.01, "PBEsol": 0.01, "LDA": 0.01}], "agreement": {"margin": 0.05, "all methods": {"on_each_member's_sign": {"agree": 0, "disagree": 0, "too_close_to_tell": 3}, "on_each_pair's_order": {"agree": 0, "disagree": 0, "too_close_to_tell": 3}}, "r²SCAN against r²SCAN+rVV10": {"on_each_member's_sign": {"agree": 0, "disagree": 0, "too_close_to_tell": 3}, "on_each_pair's_order": {"agree": 0, "disagree": 0, "too_close_to_tell": 3}, "mean_difference": 0.0, "mean_absolute_difference_as_percent_of_the_mean_size": null, "mean_absolute_difference_in_changes_between_members_as_percent_of_their_mean_size": null}, "PBEsol against r²SCAN+rVV10": {"on_each_member's_sign": {"agree": 0, "disagree": 0, "too_close_to_tell": 3}, "on_each_pair's_order": {"agree": 0, "disagree": 0, "too_close_to_tell": 3}, "mean_difference": 0.0, "mean_absolute_difference_as_percent_of_the_mean_size": null, "mean_absolute_difference_in_changes_between_members_as_percent_of_their_mean_size": null}, "LDA against r²SCAN+rVV10": {"on_each_member's_sign": {"agree": 0, "disagree": 0, "too_close_to_tell": 3}, "on_each_pair's_order": {"agree": 0, "disagree": 0, "too_close_to_tell": 3}, "mean_difference": 0.0, "mean_absolute_difference_as_percent_of_the_mean_size": null, "mean_absolute_difference_in_changes_between_members_as_percent_of_their_mean_size": null}}}]}